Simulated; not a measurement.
{"material": "amorphous La₀.₅Si₀.₅O₁.₅N₀.₁₇ on Si", "family": "amorphous insulators on silicon, germanium and other cubic channels", "design": {"channel": "Si", "host": "La", "guest": "Si", "share": 0.5, "nitrogen": 0.1}, "what": "one cell of amorphous La₀.₅Si₀.₅O₁.₅N₀.₁₇", "formula": "La19N7O56Si19", "method": "Quenched from the melt with the learned potential PET-MAD, which also gave the vibrations, and relaxed with its cell in r²SCAN (our DFT code). The gap with vibrations is from one snapshot, so its difference from the gap at rest is noisy. A gap is at Γ. It passes over one filled level for every 20 anions, and up to as many empty ones that are spread over fewer than ten atoms. The optical permittivity is from r²SCAN in VASP.", "check_against_measurements": {"summary": "This method failed its check, against internal photoemission from one group on 12 channels and photoemission from seven groups on silicon. Between channels, a change in the insulator's conduction edge over the channel's valence edge was 0.68 eV off (root mean square), where 0.5 was allowed and predicting no change gives 0.70. A change of insulator was 0.69 eV off for electrons, against 0.64, and 0.87 for holes, against 0.92. Without silica, both were about twice as far off as predicting no change. Against internal photoemission, the conduction edges of insulators other than silica lay 0.5 eV too low on silicon, on average, and 0.5 eV too high on germanium. Barriers for holes were 0.7 eV too high on average, and Al₂O₃'s and HfO₂'s on silicon 0.9 to 2.3 eV too high. Nine of the alloy channels weren't compared, SiGe among them. The channel's gap, which the barrier for electrons subtracts, is unchecked, as are the density, the permittivity and the bonds.", "properties": {}}, "caveats": ["By our own rule, a cell is partly crystallised if its cations' strongest Bragg peak is over half a perfect crystal's. Glassy ones have 0.15 to 0.4 of it, and some lie between.", "The hybrid's gaps of these glasses can miss those of real films by about 2 eV either way. Silica's is 9.9 eV against a measured 8.9 (Afanas'ev and Stesmans, 2000)."], "quench_ps": 13.8, "partly_crystallised": false, "density_g_cm3": 4.623, "optical_permittivity_zz": 3.451, "gap_ev": {"r2scan": 3.976, "hse06": 4.881, "dielectric_dependent_pbe0": 5.952, "dielectric_dependent_pbe0_with_vibrations": 5.641}, "cations": {"La": {"anions_around": 6.947, "median_bond_angstrom": 2.533}, "Si": {"anions_around": 4.0, "median_bond_angstrom": 1.645}}, "largest_force_left_ev_angstrom": 1.471, "structure_from_learned_potential": {"lattice_angstrom": [[11.509, 0.0, 0.0], [0.0, 11.509, 0.0], [0.0, 0.0, 11.509]], "sites_fractional": [["O", 0.0763, 0.6468, 0.3226], ["O", 0.6969, 0.8827, 0.0534], ["O", 0.1415, 0.4944, 0.1648], ["O", 0.154, 0.9284, 0.369], ["Si", 0.2971, 0.3143, 0.5659], ["O", 0.7566, 0.122, 0.2144], ["O", 0.7737, 0.656, 0.5744], ["O", 0.3241, 0.652, 0.1892], ["N", 0.6, 0.0139, 0.7238], ["La", 0.0641, 0.3929, 0.8589], ["La", 0.2642, 0.1129, 0.3548], ["O", 0.7702, 0.0928, 0.57], ["O", 0.5885, 0.8965, 0.4484], ["La", 0.512, 0.8483, 0.6454], ["O", 0.017, 0.4261, 0.3536], ["O", 0.9683, 0.0658, 0.3122], ["La", 0.1649, 0.1032, 0.6937], ["O", 0.1143, 0.5947, 0.7691], ["O", 0.5528, 0.4596, 0.4353], ["O", 0.4807, 0.3334, 0.971], ["Si", 0.4248, 0.7465, 0.2005], ["Si", 0.0405, 0.525, 0.2567], ["Si", 0.9298, 0.1347, 0.8407], ["La", 0.3353, 0.5542, 0.7557], ["O", 0.6079, 0.5349, 0.9853], ["La", 0.3016, 0.4575, 0.2866], ["Si", 0.7837, 0.7475, 0.6795], ["Si", 0.7438, 0.0161, 0.687], ["O", 0.3695, 0.9269, 0.5051], ["O", 0.3529, 0.5858, 0.4434], ["Si", 0.0087, 0.6104, 0.6801], ["N", 0.8829, 0.2235, 0.9493], ["O", 0.4812, 0.4387, 0.1799], ["Si", 0.8103, 0.8283, 0.1164], ["La", 0.9745, 0.1127, 0.113], ["O", 0.2776, 0.1726, 0.9263], ["La", 0.2184, 0.6336, 0.0134], ["La", 0.8918, 0.6962, 0.4061], ["Si", 0.6914, 0.4216, 0.4257], ["Si", 0.2255, 0.2174, 0.0498], ["O", 0.3467, 0.1997, 0.6372], ["La", 0.2133, 0.7555, 0.4621], ["N", 0.0914, 0.1113, 0.5024], ["O", 0.6961, 0.3192, 0.327], ["Si", 0.4577, 0.5274, 0.5174], ["Si", 0.5722, 0.4226, 0.9117], ["La", 0.6703, 0.5384, 0.1849], ["Si", 0.8093, 0.3435, 0.9779], ["N", 0.8773, 0.4738, 0.9618], ["O", 0.9128, 0.713, 0.736], ["O", 0.3002, 0.7516, 0.6702], ["O", 0.0418, 0.0594, 0.9041], ["O", 0.6932, 0.3473, 0.8891], ["O", 0.9401, 0.4852, 0.6774], ["O", 0.554, 0.697, 0.1753], ["O", 0.8009, 0.6906, 0.0581], ["N", 0.2719, 0.3017, 0.4229], ["O", 0.9952, 0.2195, 0.7431], ["O", 0.7576, 0.3382, 0.1145], ["O", 0.4747, 0.0385, 0.9676], ["Si", 0.2376, 0.8475, 0.7519], ["La", 0.4786, 0.1494, 0.8006], ["O", 0.1213, 0.898, 0.6921], ["O", 0.4129, 0.8514, 0.1059], ["Si", 0.4648, 0.3168, 0.1122], ["O", 0.7634, 0.8764, 0.6308], ["O", 0.8003, 0.8179, 0.2561], ["Si", 0.4599, 0.9175, 0.3979], ["O", 0.016, 0.6678, 0.9939], ["O", 0.1928, 0.8158, 0.8854], ["O", 0.3257, 0.2851, 0.131], ["O", 0.4001, 0.6816, 0.8972], ["O", 0.9458, 0.899, 0.4593], ["O", 0.3301, 0.9566, 0.7722], ["O", 0.5151, 0.6147, 0.6086], ["O", 0.7483, 0.3796, 0.5447], ["O", 0.1755, 0.3453, 0.6389], ["O", 0.2435, 0.4683, 0.9128], ["O", 0.53, 0.4504, 0.7834], ["La", 0.9805, 0.8635, 0.8722], ["La", 0.7235, 0.4958, 0.7022], ["O", 0.923, 0.9008, 0.072], ["O", 0.3917, 0.4221, 0.5921], ["O", 0.6861, 0.7165, 0.776], ["N", 0.5574, 0.2184, 0.1593], ["La", 0.575, 0.7373, 0.9551], ["O", 0.4516, 0.0264, 0.3105], ["La", 0.7747, 0.0017, 0.4012], ["La", 0.5677, 0.0139, 0.135], ["Si", 0.0394, 0.9996, 0.4189], ["La", 0.0068, 0.3111, 0.5212], ["N", 0.8488, 0.0249, 0.7898], ["O", 0.4114, 0.8007, 0.3308], ["O", 0.7544, 0.5336, 0.3684], ["O", 0.9196, 0.5567, 0.1825], ["La", 0.2916, 0.9701, 0.9887], ["O", 0.2009, 0.1002, 0.1333], ["O", 0.1025, 0.2792, 0.0406], ["Si", 0.6914, 0.2459, 0.205], ["Si", 0.9099, 0.5921, 0.041], ["O", 0.0447, 0.6607, 0.5544]]}, "structure_after_r2scan": {"lattice_angstrom": [[11.146, 0.098, 0.005], [0.098, 10.898, -0.03], [0.005, -0.03, 12.324]], "sites_fractional": [["O", 0.0432, 0.6924, 0.3123], ["O", 0.7047, 0.876, 0.0529], ["O", 0.1862, 0.5617, 0.1699], ["O", 0.1298, 0.9525, 0.4338], ["Si", 0.3146, 0.2756, 0.5665], ["O", 0.7585, 0.1194, 0.2069], ["O", 0.7717, 0.6568, 0.561], ["O", 0.3317, 0.6879, 0.3026], ["N", 0.5927, 0.9544, 0.7667], ["La", 0.0658, 0.4025, 0.8514], ["La", 0.2658, 0.0846, 0.3285], ["O", 0.7132, 0.1172, 0.6467], ["O", 0.6223, 0.907, 0.4756], ["La", 0.5129, 0.8177, 0.633], ["O", 0.088, 0.4567, 0.3292], ["O", 0.0437, 0.1316, 0.3189], ["La", 0.1285, 0.095, 0.6794], ["O", 0.1221, 0.5842, 0.7301], ["O", 0.5254, 0.4605, 0.4048], ["O", 0.4732, 0.3598, 0.9736], ["Si", 0.403, 0.7769, 0.2236], ["Si", 0.0638, 0.5671, 0.2418], ["Si", 0.931, 0.1119, 0.8793], ["La", 0.3377, 0.5389, 0.7307], ["O", 0.6129, 0.556, 0.9766], ["La", 0.3082, 0.4549, 0.3007], ["Si", 0.786, 0.7396, 0.6683], ["Si", 0.735, 0.9988, 0.7274], ["O", 0.3867, 0.8877, 0.4621], ["O", 0.3204, 0.5515, 0.4865], ["Si", 0.0064, 0.6003, 0.6545], ["N", 0.8645, 0.1909, 0.9822], ["O", 0.4842, 0.4581, 0.1736], ["Si", 0.8225, 0.8134, 0.108], ["La", 0.9695, 0.1053, 0.1317], ["O", 0.291, 0.1695, 0.9475], ["La", 0.2761, 0.6138, 0.0024], ["La", 0.8611, 0.739, 0.4003], ["Si", 0.6723, 0.4256, 0.3951], ["Si", 0.2227, 0.2318, 0.0518], ["O", 0.3507, 0.1541, 0.6377], ["La", 0.2079, 0.748, 0.4597], ["N", 0.9983, 0.1452, 0.5372], ["O", 0.6807, 0.305, 0.316], ["Si", 0.4524, 0.499, 0.5152], ["Si", 0.5773, 0.4349, 0.9098], ["La", 0.6534, 0.5889, 0.1625], ["Si", 0.8049, 0.3315, 0.9869], ["N", 0.8862, 0.4543, 0.9567], ["O", 0.9136, 0.697, 0.7251], ["O", 0.3036, 0.7597, 0.6646], ["O", 0.0457, 0.0293, 0.9354], ["O", 0.6905, 0.3366, 0.8998], ["O", 0.9386, 0.4681, 0.6519], ["O", 0.4589, 0.7179, 0.1121], ["O", 0.8352, 0.6878, 0.0286], ["N", 0.2718, 0.2682, 0.4337], ["O", 0.9997, 0.2055, 0.7948], ["O", 0.7486, 0.3536, 0.1153], ["O", 0.4703, 0.9777, 0.9805], ["Si", 0.2375, 0.8399, 0.7617], ["La", 0.4629, 0.1167, 0.8155], ["O", 0.1067, 0.8836, 0.7158], ["O", 0.3373, 0.9074, 0.1924], ["Si", 0.4633, 0.3336, 0.1034], ["O", 0.7802, 0.8832, 0.6406], ["O", 0.7804, 0.7643, 0.225], ["Si", 0.5077, 0.9177, 0.3956], ["O", 0.0543, 0.6238, 0.9732], ["O", 0.2019, 0.7933, 0.886], ["O", 0.3192, 0.3106, 0.1273], ["O", 0.4142, 0.6844, 0.8559], ["O", 0.8862, 0.9691, 0.4053], ["O", 0.3157, 0.9629, 0.7861], ["O", 0.5249, 0.5896, 0.5927], ["O", 0.7207, 0.3719, 0.5087], ["O", 0.1966, 0.3326, 0.636], ["O", 0.2609, 0.4644, 0.8861], ["O", 0.5378, 0.4494, 0.7855], ["La", 0.9842, 0.8277, 0.8816], ["La", 0.7125, 0.4719, 0.6745], ["O", 0.9417, 0.8908, 0.0953], ["O", 0.4289, 0.3737, 0.5869], ["O", 0.6808, 0.6971, 0.7495], ["N", 0.5493, 0.2162, 0.142], ["La", 0.578, 0.7821, 0.9123], ["O", 0.5048, 0.0535, 0.3433], ["La", 0.7295, 0.1071, 0.468], ["La", 0.5686, 0.0001, 0.1483], ["Si", 0.0096, 0.0469, 0.4266], ["La", 0.0503, 0.3454, 0.49], ["N", 0.8494, 0.002, 0.8172], ["O", 0.5267, 0.8205, 0.2919], ["O", 0.7347, 0.5419, 0.3414], ["O", 0.9489, 0.5449, 0.1611], ["La", 0.2687, 0.9632, 0.0018], ["O", 0.1966, 0.114, 0.1339], ["O", 0.1016, 0.3035, 0.029], ["Si", 0.6852, 0.2476, 0.1921], ["Si", 0.9357, 0.5704, 0.0301], ["O", 0.0291, 0.6581, 0.5358]]}, "run_times": ["r²SCAN and HSE06 on the channel's crystal in our DFT code (8 atoms): 26 s on 16 vCPUs (Intel Xeon).", "melt, quench and vibrations of the glass with PET-MAD, 6 runs (101 atoms): 1,865 to 2,825 s each on 4 vCPUs (AMD EPYC).", "r²SCAN relaxation of the glass in our DFT code, 6 runs (101 atoms): 283 to 578 s each on 16 vCPUs (AMD EPYC, Intel Xeon).", "levels of the glass in our DFT code, once with HSE06 and twice with dielectric-dependent PBE0, 6 runs (101 atoms): 199 to 437 s each on 16 vCPUs (AMD EPYC, Intel Xeon).", "melt and quench of the insulator on the channel with PET-MAD, 10 runs (215 atoms): 561 to 1,284 s each on 16 vCPUs (AMD EPYC, Intel Xeon).", "r²SCAN relaxation of the stack in our DFT code, 10 runs (215 atoms): 144 to 646 s each on 16 vCPUs (AMD EPYC, Intel Xeon)."]}